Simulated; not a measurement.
{"formula": "Sr2Mn(BO3)2", "space_group": "C2/m", "property": "lattice thermal conductivity", "of": {"temperature_K": 300}, "method": {"name": "the phonons' Boltzmann equation with three-phonon, four-phonon and isotope scattering but none by spins, and wave-like tunnelling between branches, on forces from r²SCAN+U", "program": "The DFT code, phono3py 4.13 and FourPhonon 1.3, with our own scripts for the force constants", "known_error": "In our test of r²SCAN near 300 K on 44 crystals that are bonded in three dimensions, it lay typically 13% above single crystals' measured values and 50% above polycrystals', and one in ten was off by a factor of 2. None of those was a metal or a magnet, or held hydrogen."}, "notes": ["The crystal is taken as perfectly ordered, and any mixing of its elements on one kind of site, as in a solid solution, would usually lower the conductivity, and greatly if their masses differ widely.", "The conductivity is a mean over directions, for the perfect lattice as it is at 0 K, whether or not that survives to this temperature.", "The force constants were fitted to the forces in 64 randomly displaced supercells, with Born charges found by perturbation theory with PBEsol+U, on the crystal as relaxed in that, with a U of 3.9 eV on Mn.", "The strongest bonds set the cubic forces' share, which says little of a loosely held atom.", "The carriers' medians are weighted by the heat that each mode carries, and that of the free path needn't be the product of the other two. These medians follow whichever modes still carry the heat, so more scattering can raise them.", "Branches are counted from the lowest at each wavevector.", "The phonons' mesh has 810 wavevectors, and a listed mode's share of the heat is that of all its equivalent wavevectors together. The modes nearest Γ also stand for the longer waves that the mesh misses, so their shares, and those of the lowest frequencies, depend on the mesh.", "Tunnelling between branches is in the conductivity, and is left out of the shares of the heat and of the medians.", "An element's sites are numbered in the order in which the structure lists them.", "The heat capacity and the diffusivity too are the vibrations' alone.", "Wavevectors q are in the reciprocal axes of the conventional cell.", "The remaining notes are on the crystal's structure and ground state.", "In our tests on oxides of divalent Mn or Ni, the gap in r²SCAN with a U was mostly too narrow, by up to 1.8 eV.", "r²SCAN+U can choose the wrong magnetic order, or give one to a crystal that really has none."], "values": {"conductivity_W_per_m_K": 2.9, "conductivity_by_axis_W_per_m_K": {"a": 3.1, "b": 3.0, "c": 2.8}, "principal_conductivities_W_per_m_K": [2.7, 3.0, 3.1], "isotopically_pure_conductivity_W_per_m_K": 3.0, "conductivity_in_100_nm_grains_W_per_m_K": 2.4, "conductivity_by_axis_within_one_100_nm_grain_W_per_m_K": {"a": 2.6, "b": 2.5, "c": 2.3}, "frequency_below_which_heat_is_carried_in_100_nm_grains_cm-1": {"50%": 78, "90%": 242}, "percent_of_heat_by_the_lowest_three_branches_in_100_nm_grains": 65, "lattice_thermal_diffusivity_mm2_per_s": 1.2, "isochoric_heat_capacity_MJ_per_m3_K": 2.44, "heat_carriers": {"median_free_path_nm": 13, "median_speed_km_per_s": 2.9, "median_lifetime_ps": 3.9, "percent_of_heat_capacity_that_carries_half_the_heat": 1.1}, "frequency_below_which_heat_is_carried_cm-1": {"50%": 69, "90%": 225}, "percent_of_heat_by_frequency_cm-1": {"0 to 50": 29, "50 to 100": 40, "100 to 150": 10, "150 to 200": 8, "200 to 250": 6, "250 to 300": 3, "over 300": 4}, "percent_of_heat_by_branch": {"1": 27, "2": 21, "3": 23, "4": 2, "5": 3, "6": 2, "7 to 33": 21}, "modes_that_carry_the_most_heat": [{"branch": 3, "at": "q = (0, 0, 1/9)", "equivalent_wavevectors": 2, "frequency_cm-1": 37, "speed_km_per_s": 5.4, "lifetime_ps": 20, "percent_of_heat": 2.8}, {"branch": 3, "at": "q = (0, 1/9, 0)", "equivalent_wavevectors": 2, "frequency_cm-1": 53, "speed_km_per_s": 7.0, "lifetime_ps": 10, "percent_of_heat": 2.8}, {"branch": 3, "at": "q = (0, 1/9, 1/9)", "equivalent_wavevectors": 4, "frequency_cm-1": 58, "speed_km_per_s": 6.2, "lifetime_ps": 7.0, "percent_of_heat": 2.5}, {"branch": 2, "at": "q = (0, 1/9, 1/9)", "equivalent_wavevectors": 4, "frequency_cm-1": 35, "speed_km_per_s": 3.5, "lifetime_ps": 17, "percent_of_heat": 1.9}, {"branch": 2, "at": "q = (0, 0, 1/9)", "equivalent_wavevectors": 2, "frequency_cm-1": 20, "speed_km_per_s": 3.0, "lifetime_ps": 40, "percent_of_heat": 1.9}, {"branch": 1, "at": "q = (1/5, 1/9, −1/9)", "equivalent_wavevectors": 4, "frequency_cm-1": 31, "speed_km_per_s": 3.3, "lifetime_ps": 18, "percent_of_heat": 1.8}, {"branch": 1, "at": "q = (1/5, 0, 0)", "equivalent_wavevectors": 2, "frequency_cm-1": 26, "speed_km_per_s": 3.2, "lifetime_ps": 30, "percent_of_heat": 1.8}, {"branch": 3, "at": "q = (1/5, 0, −1/9)", "equivalent_wavevectors": 2, "frequency_cm-1": 50, "speed_km_per_s": 6.5, "lifetime_ps": 7.2, "percent_of_heat": 1.7}], "heat_capacity_weighted_anharmonic_linewidth_percent_of_frequency": 2.8, "cubic_forces_at_classical_thermal_displacements_percent_of_harmonic": 14, "four_phonon_percent_of_heat_carrying_phonons_scattering": 9, "tunnelling_percent_of_conductivity": 11}, "structure": {"cell": {"a": 9.175, "b": 5.186, "c": 6.234, "beta": 118.79}, "sites": [["Sr", "4i", 0.2074, 0, 0.6875], ["Mn", "2a", 0, 0, 0], ["B", "4i", 0.4449, 0, 0.2434], ["O", "4i", 0.2765, 0, 0.1573], ["O", "8j", 0.0322, 0.2708, 0.283]], "relaxed_in": "r²SCAN+U (U = 1.7 eV on Mn)", "starting_structure": "a calculated one from the Open Quantum Materials Database"}, "ground_state": {"method": "r²SCAN+U", "program": "dft", "energy_above_hull_meV_per_atom": 0, "magnetic_order": "antiferromagnetic"}, "notes_on_the_results": {"notes": ["The direction of the lowest principal value lies 5° from the normal to a and b.", "The forces are those of the antiferromagnetic state that was calculated, at 0 K. Its spins then have less symmetry than the crystal, so the fit averages the force constants over their domains, and misses the harmonic forces by 0.5%. Heat that the spins carry is left out, and so is their scattering of phonons. That scattering would lower the lattice's part, above all where the spins are disordered. In our test at 300 K, MnF₂, MnO and MnTe, and NiO and Fe₂O₃ with a U, came out at 0.7 to 1.4 times their measured conductivities, but Cr₂O₃ at 3.4 times.", "The conductivity would be 10% higher without four-phonon scattering, and unchanged in the relaxation-time approximation.", "Our own correction for the longest sound waves, which phono3py's mesh samples poorly, gives 12% of the conductivity.", "The grains' walls are taken to scatter every phonon. The conductivity in grains includes 0.34 W/(m K) of tunnelling, which was calculated again with the walls' scattering added to the modes' widths. The values by axis within one grain include tunnelling.", "Tunnelling isn't calculated again for the mean values without four-phonon scattering and with one isotope of each element, but is held at 0.33 W/(m K).", "By the fitted force constants, the lowest optical mode at Γ is 110 cm⁻¹, moving the atoms mostly along b, with 64% of its kinetic energy on Sr and 33% on O (32% on O2); and the lowest mode of the waves that double the cell, at q = (0, 0, 1/2), is 70 cm⁻¹, with 44% of its kinetic energy on Sr, 29% on O (16% on O1 and 13% on O2) and 21% on Mn. A mode can be low because its atoms are heavy, so these shares needn't show which atom is held most loosely.", "A separate calculation of its harmonic spectrum, by frozen waves, found no imaginary mode at its own wavevectors."]}, "run_times": {"this_property": ["Drawing of randomly displaced supercells: 2 s on 4 vCPUs (Intel Xeon).", "r²SCAN+U single point, 68 runs (spin-polarised): from 12 s (66 atoms, 4 k-points) to 53 s (110 atoms, 2×2×2 k-mesh) on 16 vCPUs (AMD EPYC), summing to 25 min.", "PBEsol+U single point, 2 runs (22 atoms, spin-polarised): 8 s (48 k-points) and 17 s (144 k-points) on 16 vCPUs (AMD EPYC).", "PBEsol+U relaxation (22 atoms, 48 k-points, spin-polarised, 7 steps): 16 s on 16 vCPUs (AMD EPYC).", "PBEsol+U single point with band energies, 2 runs (22 atoms, 144 k-points, spin-polarised): 12 s (bands at 59 k-points) and 25 s (bands at 145 k-points) on 16 vCPUs (AMD EPYC).", "PBEsol+U DFPT permittivity and Born charges with their ground state (22 atoms, 48 k-points, further k-points of its own for the field's response, spin-polarised): 41 s on 16 vCPUs (AMD EPYC).", "phono3py and FourPhonon, phonon Boltzmann transport with three-phonon scattering and randomly sampled four-phonon processes, after a fit of force constants to given forces (11 atoms, 810 three-phonon q-points): 6.7 min on 16 vCPUs (AMD EPYC).", "Together these used 8.9 vCPU-hours."]}}